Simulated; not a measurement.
{"material": "amorphous SiO₂/largely crystalline HfO₂ with an oxide layer of 50% Li and 50% Nb", "family": "dipole layers between amorphous silica and largely crystalline hafnia", "design": {"dopant": "Li", "codopant": "Nb", "share": 50}, "added_cations_1e14_per_cm2": {"Li": 3.63, "Nb": 3.63}, "method": "Learned potentials made this structure. NEP89 quenched the two films, and PET-MAD relaxed them, and then, with every mass set to 25 u, melted the middle of the stack at 5000 K, held it at 3200 K for 4.5 ps, cooled it to 1400 K in 9 ps and then to 100 K, and relaxed it. r²SCAN at 500 eV (PAW, Γ point, dipole correction) then relaxed it for up to 12 steps, towards 0.12 eV/Å. Atoms tagged 0 stayed where the potentials put them, and those tagged 2 moved as one body. The undoped stacks' and crystalline oxides' values were calculated beforehand in the DFT code, with the same PAW files. A threshold shift is the vacuum step of a blank, which is the same stack with a layer of HfO₂, less this stack's.", "check_against_measurements": "This method missed its check: for six elements, differences between mean shifts were 0.32 V off, where 0.25 was allowed and predicting no change gives 0.44. That supports a large change's direction, and not its size. The other quantities are unchecked. No measured shift was compared for Li. No measured shift was compared for Nb.", "limits": "There is no silicon channel, gate metal or fixed charge, and the layer was put at the interface by hand. The potentials have no explicit long-range electrostatics. PET-MAD's energies favour large dipoles more than r²SCAN's do, so it probably exaggerates differences between layers. The slab's free faces can set its gap. The melt's height is fixed by an assumed volume for each oxide, which the added thickness mostly repeats.", "note": "This is one small glass. Its step scatters from glass to glass by 0.6 to 1.2 V, depending on the layer, so only the mean of many is a prediction. A state's shares are as the DFT code divides it among the atoms, and another division would give other shares.", "zero_of_the_shifts": "The blank only adds HfO₂ to HfO₂, which should shift nothing, yet its vacuum step lies 0.26 ± 0.05 V from that of the stack with no layer, for an unknown cause. So the zero of these shifts is unsure by about that much, and those from the blank were mostly more negative than the measured ones.", "threshold_shift_of_all_cells_V": {"mean": -0.575, "standard_error": 0.079, "cells": 125, "mean_from_the_stack_with_no_layer": -0.315}, "r2SCAN": {"vacuum_step_hafnia_less_silica_eV": -0.918, "slab_gap_eV": 2.932, "highest_filled_state_shares": {"Si": 0.06, "O": 0.93, "Hf": 0.0, "Nb": 0.0, "Li": 0.01}, "lowest_empty_state_shares": {"Si": 0.0, "O": 0.31, "Hf": 0.06, "Nb": 0.64, "Li": 0.0}, "threshold_shift_V": 0.067, "largest_force_left_eV_per_angstrom": 0.22, "dopants": {"Li": {"effective_coordination_number": 2.82, "oxygen_bond_angstrom": 1.942, "share_of_its_oxygens_on_Si": 0.44, "share_of_its_oxygens_on_Hf": 0.33}, "Nb": {"effective_coordination_number": 4.63, "oxygen_bond_angstrom": 1.904, "share_of_its_oxygens_on_Si": 0.33, "share_of_its_oxygens_on_Hf": 0.44}}, "Si_O_Si_bridges": 40, "oxygens_on_one_Si": 15, "O_O_bonds": 0}, "structure_from_the_learned_potentials": {"cell_angstrom": [10.5, 10.5, 29.0], "elements": "Si O Si O O O O O O Si O O O O Si Si O Si O Si O O O O Si O Si Si O O Si O O Si Si Si O O O Si O Si O O O Si Si Si Si O O O O O O O O O O O Si Si O O Si O O Si O O O O O O O Hf Hf O O Hf O O O Hf O O Hf O Hf O O Hf O Hf O O Hf Hf O O Hf O O Hf O O O O Hf Hf Hf O O O O O Hf O Hf O O O O O O O O Hf Hf O O O Hf Hf Hf O O O O O O Hf Hf O O O O O O Nb O O O Li Li O Nb Nb O Li O Li Nb O", "tags": "00010100001101010001111001111001111101100101001000011001000111011110001111212111112121212121211111221211212122221112212222211211122122121222122211111111111111111111", "positions_angstrom": [[9.522, 5.212, 6.571], [1.116, 10.161, 7.781], [8.882, 2.516, 6.564], [2.192, 9.764, 12.117], [2.77, 6.05, 5.738], [8.271, 3.045, 12.519], [8.828, 3.955, 5.787], [6.67, 3.954, 9.137], [2.35, 8.626, 5.856], [1.227, 9.735, 6.192], [6.563, 7.734, 15.245], [1.143, 8.6, 14.837], [7.623, 1.512, 6.297], [4.56, 8.276, 10.225], [9.323, 7.994, 6.511], [3.42, 4.41, 9.3], [2.025, 3.406, 5.476], [4.542, 7.228, 9.021], [2.175, 1.933, 7.527], [3.021, 0.336, 11.225], [8.444, 1.083, 10.777], [0.796, 1.858, 9.673], [2.555, 1.849, 11.616], [5.944, 7.46, 8.203], [6.15, 8.318, 6.823], [4.607, 0.122, 11.345], [9.056, 6.843, 13.053], [0.007, 8.274, 9.406], [2.719, 0.159, 9.629], [8.635, 5.38, 7.938], [1.447, 2.0, 6.069], [6.902, 9.456, 10.478], [6.219, 2.271, 11.107], [6.401, 1.338, 16.275], [9.37, 3.989, 11.84], [1.447, 2.771, 10.879], [1.71, 0.561, 5.349], [4.271, 3.086, 9.578], [5.414, 8.562, 12.631], [3.375, 7.465, 6.307], [9.518, 6.581, 5.728], [7.479, 1.686, 12.01], [7.717, 8.217, 6.403], [4.239, 5.761, 9.668], [3.365, 7.484, 7.932], [2.111, 4.739, 6.452], [7.407, 7.284, 16.551], [8.258, 4.146, 8.914], [6.875, 0.624, 7.463], [3.033, 4.495, 7.748], [9.944, 7.774, 8.017], [7.114, 0.621, 13.081], [0.316, 3.243, 11.89], [5.924, 9.937, 6.915], [8.842, 2.826, 8.162], [9.606, 9.39, 10.061], [4.935, 7.755, 5.851], [0.576, 4.932, 6.951], [10.242, 9.147, 5.822], [1.11, 7.532, 10.162], [8.213, 10.246, 9.936], [5.82, 2.656, 9.615], [5.98, 1.523, 8.455], [9.975, 8.078, 12.414], [5.452, 9.25, 11.18], [9.03, 4.332, 10.292], [9.658, 5.429, 12.487], [1.67, 0.915, 8.679], [10.326, 1.927, 6.192], [8.086, 10.448, 8.308], [2.099, 4.192, 10.274], [1.892, 6.666, 12.806], [4.964, 3.737, 19.826], [3.279, 4.02, 17.969], [1.496, 4.681, 23.647], [10.486, 7.457, 16.161], [8.501, 6.126, 22.117], [3.046, 1.192, 18.043], [8.433, 1.179, 19.634], [10.328, 7.833, 19.579], [10.3, 6.532, 18.074], [3.122, 9.236, 17.923], [6.744, 2.29, 21.641], [10.255, 2.526, 19.458], [1.489, 2.237, 23.584], [3.329, 6.536, 18.015], [3.245, 3.533, 23.223], [1.548, 6.393, 19.928], [6.746, 3.54, 23.227], [1.485, 1.101, 20.018], [4.999, 9.931, 23.643], [3.269, 2.628, 19.522], [10.243, 7.533, 21.626], [3.293, 7.806, 19.542], [8.713, 8.979, 19.623], [1.536, 9.023, 19.881], [8.725, 10.294, 17.928], [4.869, 10.483, 18.209], [6.749, 10.26, 21.83], [8.502, 9.938, 23.641], [6.74, 2.663, 19.535], [3.249, 5.004, 21.832], [5.031, 6.471, 19.989], [6.765, 8.118, 19.598], [10.246, 10.259, 21.82], [3.279, 3.883, 14.483], [3.244, 2.283, 21.636], [1.448, 6.072, 16.22], [4.999, 0.874, 22.121], [10.249, 8.786, 23.21], [1.497, 0.871, 22.109], [10.238, 2.287, 21.63], [9.512, 6.911, 14.584], [6.827, 4.31, 18.261], [8.469, 6.463, 19.928], [8.497, 2.245, 23.593], [4.999, 6.122, 22.12], [8.592, 3.646, 19.859], [3.25, 8.785, 23.214], [6.759, 7.538, 21.635], [3.253, 7.531, 21.631], [3.251, 10.256, 21.823], [4.993, 4.683, 23.651], [6.039, 2.489, 15.201], [5.395, 0.064, 16.172], [1.498, 7.49, 23.579], [4.961, 1.171, 19.975], [1.583, 5.177, 18.159], [8.674, 5.117, 18.381], [8.509, 7.494, 23.592], [6.748, 5.01, 21.838], [0.228, 9.088, 17.719], [8.497, 0.878, 22.115], [1.498, 6.117, 22.113], [4.975, 5.204, 18.32], [4.992, 2.24, 23.597], [6.781, 9.788, 18.382], [5.004, 7.49, 23.59], [8.498, 4.688, 23.648], [10.248, 5.004, 21.827], [4.913, 8.999, 19.74], [6.754, 8.788, 23.22], [10.244, 3.534, 23.219], [1.5, 9.931, 23.634], [0.005, 1.042, 17.989], [8.531, 8.459, 16.762], [7.52, 7.0, 12.767], [4.013, 6.96, 14.472], [7.946, 0.853, 16.379], [1.589, 10.412, 18.473], [5.719, 5.122, 13.387], [8.235, 5.91, 16.548], [5.992, 1.844, 17.798], [1.38, 5.931, 11.132], [2.32, 5.559, 14.424], [1.502, 3.639, 19.721], [1.26, 8.314, 13.001], [5.661, 7.017, 13.722], [5.159, 5.146, 16.265], [6.774, 9.933, 14.382], [6.413, 7.107, 17.864], [3.214, 7.14, 16.194], [5.001, 4.057, 14.804], [10.298, 3.971, 17.934]]}, "structure_after_r2SCAN": {"cell_angstrom": [10.5, 10.5, 29.0], "elements": "Si O Si O O O O O O Si O O O O Si Si O Si O Si O O O O Si O Si Si O O Si O O Si Si Si O O O Si O Si O O O Si Si Si Si O O O O O O O O O O O Si Si O O Si O O Si O O O O O O O Hf Hf O O Hf O O O Hf O O Hf O Hf O O Hf O Hf O O Hf Hf O O Hf O O Hf O O O O Hf Hf Hf O O O O O Hf O Hf O O O O O O O O Hf Hf O O O Hf Hf Hf O O O O O O Hf Hf O O O O O O Nb O O O Li Li O Nb Nb O Li O Li Nb O", "tags": "00010100001101010001111001111001111101100101001000011001000111011110001111212111112121212121211111221211212122221112212222211211122122121222122211111111111111111111", "positions_angstrom": [[9.522, 5.212, 6.571], [1.116, 10.161, 7.781], [8.882, 2.516, 6.564], [2.18, 9.784, 12.163], [2.77, 6.05, 5.738], [8.269, 3.09, 12.491], [8.828, 3.955, 5.787], [6.67, 3.954, 9.137], [2.35, 8.626, 5.856], [1.227, 9.735, 6.192], [6.876, 8.123, 15.464], [1.562, 8.898, 15.032], [7.623, 1.512, 6.297], [4.583, 8.25, 10.254], [9.323, 7.994, 6.511], [3.418, 4.41, 9.298], [2.025, 3.406, 5.476], [4.542, 7.228, 9.021], [2.175, 1.933, 7.527], [3.01, 0.327, 11.248], [8.452, 1.071, 10.794], [0.802, 1.872, 9.663], [2.564, 1.858, 11.611], [5.944, 7.46, 8.203], [6.15, 8.318, 6.823], [4.597, 0.082, 11.382], [9.41, 6.919, 13.115], [0.032, 8.24, 9.413], [2.716, 0.166, 9.643], [8.635, 5.38, 7.938], [1.447, 2.0, 6.069], [6.912, 9.459, 10.461], [6.217, 2.27, 11.088], [6.99, 1.74, 16.416], [9.396, 4.02, 11.84], [1.454, 2.778, 10.871], [1.71, 0.561, 5.349], [4.269, 3.084, 9.557], [5.598, 8.57, 12.652], [3.375, 7.465, 6.307], [9.518, 6.581, 5.728], [7.484, 1.723, 11.999], [7.717, 8.217, 6.403], [4.24, 5.759, 9.665], [3.365, 7.484, 7.932], [2.111, 4.739, 6.452], [7.924, 7.764, 16.627], [8.258, 4.146, 8.914], [6.875, 0.624, 7.463], [3.033, 4.495, 7.748], [9.944, 7.774, 8.017], [7.084, 0.722, 13.112], [0.313, 3.228, 11.88], [5.924, 9.937, 6.915], [8.842, 2.826, 8.162], [9.621, 9.372, 10.041], [4.935, 7.755, 5.851], [0.576, 4.932, 6.951], [10.242, 9.147, 5.822], [1.218, 7.483, 10.004], [8.236, 10.239, 9.934], [5.816, 2.66, 9.602], [5.98, 1.523, 8.455], [10.217, 8.053, 12.24], [5.478, 9.236, 11.194], [9.031, 4.367, 10.296], [9.72, 5.428, 12.54], [1.67, 0.915, 8.679], [10.326, 1.927, 6.192], [8.086, 10.448, 8.308], [2.113, 4.199, 10.284], [2.231, 6.861, 12.929], [5.549, 4.171, 19.939], [3.843, 4.442, 18.112], [2.075, 5.13, 23.781], [10.896, 7.739, 16.283], [9.08, 6.575, 22.251], [3.616, 1.608, 18.187], [9.001, 1.622, 19.764], [10.91, 8.279, 19.719], [10.824, 6.954, 18.248], [3.683, 9.644, 18.041], [7.323, 2.739, 21.775], [10.81, 2.969, 19.587], [2.068, 2.686, 23.718], [3.9, 6.96, 18.124], [3.823, 3.982, 23.357], [2.128, 6.843, 20.056], [7.325, 3.989, 23.361], [2.066, 1.54, 20.15], [5.578, 10.381, 23.777], [3.845, 3.051, 19.653], [10.822, 7.982, 21.76], [3.876, 8.222, 19.664], [9.285, 9.405, 19.745], [2.118, 9.472, 20.028], [9.311, 10.713, 18.043], [5.439, 10.894, 18.358], [7.328, 10.709, 21.964], [9.08, 10.387, 23.775], [7.316, 3.09, 19.655], [3.828, 5.453, 21.965], [5.607, 6.903, 20.103], [7.348, 8.54, 19.738], [10.824, 10.708, 21.954], [3.702, 4.094, 14.882], [3.822, 2.732, 21.769], [1.918, 6.432, 16.404], [5.578, 1.324, 22.255], [10.828, 9.236, 23.343], [2.075, 1.32, 22.242], [10.816, 2.736, 21.764], [10.343, 7.139, 14.44], [7.403, 4.714, 18.335], [9.025, 6.892, 20.08], [9.076, 2.694, 23.727], [5.578, 6.572, 22.254], [9.152, 4.108, 19.986], [3.829, 9.234, 23.347], [7.338, 7.987, 21.769], [3.831, 7.98, 21.765], [3.83, 10.705, 21.957], [5.572, 5.133, 23.785], [6.605, 2.833, 15.294], [5.968, 0.468, 16.305], [2.077, 7.939, 23.713], [5.54, 1.605, 20.105], [2.14, 5.593, 18.315], [9.201, 5.568, 18.513], [9.087, 7.943, 23.726], [7.327, 5.46, 21.972], [0.78, 9.487, 17.872], [9.076, 1.328, 22.249], [2.077, 6.567, 22.247], [5.539, 5.616, 18.428], [5.57, 2.69, 23.731], [7.356, 10.193, 18.505], [5.583, 7.94, 23.724], [9.077, 5.137, 23.782], [10.826, 5.454, 21.961], [5.485, 9.424, 19.863], [7.333, 9.237, 23.353], [10.823, 3.983, 23.353], [2.078, 10.381, 23.768], [0.583, 1.464, 18.141], [9.054, 8.946, 16.772], [7.87, 7.173, 13.242], [4.35, 7.25, 14.765], [8.547, 1.351, 16.573], [2.154, 10.829, 18.614], [5.92, 5.391, 13.484], [8.928, 6.474, 16.555], [6.528, 2.257, 17.92], [1.687, 6.131, 11.197], [2.798, 5.85, 14.683], [2.064, 4.068, 19.852], [1.366, 8.374, 13.224], [5.968, 7.252, 13.963], [5.782, 5.492, 16.366], [6.345, 10.376, 14.478], [7.1, 7.46, 18.027], [3.522, 7.734, 16.376], [5.44, 4.329, 14.991], [10.832, 4.412, 18.08]]}, "run_times": ["melt and quench of 2 cells with the learned potential PET-MAD, 64 runs (164 atoms): 2,127 to 5,883 s each on 4 vCPUs (AMD EPYC, Intel Xeon).", "r²SCAN relaxation, 125 runs (164 atoms): 100 to 627 s each on 16 vCPUs (AMD EPYC, Intel Xeon).", "HSE06 single point, 4 runs (164 atoms): 667 to 823 s each on 16 vCPUs (AMD EPYC, Intel Xeon)."]}